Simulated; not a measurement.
{"formula": "Au2InSbSe4", "space_group": "P1", "property": "band gap", "method": {"name": "HSE06, without phonons or spin–orbit coupling, but for the values that name the coupling", "program": "dft", "known_error": "In our tests on 150 semiconductors to which it gave 1 to 4 eV, HSE06 missed the measured gap by 0.3 eV on average, and was up to about 1 eV too narrow in ionic ones."}, "notes": ["HSE06's band edges were sought on its k-mesh, at points where the ground state's bands lie at or near their edges, and where its own levels pointed to a narrower gap. So a place that symmetry doesn't fix is usually taken from those bands, and is only rough.", "The change that spin–orbit coupling makes to the gap is from HSE06 made self-consistent with it.", "In our tests on 16 gaps under 4 eV, HSE06 with the coupling was 0.2 eV narrower than measured on average, and it can be 1 eV narrower in an ionic crystal.", "Coordinates of k are in the reciprocal axes of the conventional cell."], "structure": {"cell": {"a": 5.567, "b": 6.774, "c": 6.872, "alpha": 109.42, "beta": 88.88, "gamma": 111.81}, "sites": [["Au", "1a", 0, 0, 0], ["Au", "1a", 0.0293, 0.4989, 0.5453], ["In", "1a", 0.7557, 0.4682, 0.0128], ["Sb", "1a", 0.5491, 0.9504, 0.2831], ["Se", "1a", 0.0586, 0.7584, 0.3662], ["Se", "1a", 0.4037, 0.2603, 0.2258], ["Se", "1a", 0.5537, 0.7077, 0.8815], ["Se", "1a", 0.9128, 0.2233, 0.7209]], "relaxed_in": "r²SCAN+rVV10", "starting_structure": "a calculated one from the Alexandria database"}, "values": {"band_gap_eV": 1.26, "gap_type": "indirect", "valence_top_at": "near k = (0.43, −0.29, 0.17)", "conduction_bottom_at": "Γ", "least_direct_gap_eV": 1.68, "least_direct_gap_at": "Γ", "band_gap_with_spin_orbit_eV": 1.2, "least_direct_gap_with_spin_orbit_eV": 1.62}, "ground_state": {"method": "r²SCAN+rVV10", "program": "dft", "energy_above_hull_meV_per_atom": 125, "band_gap_eV": 0.92, "band_gap_with_spin_orbit_eV": 0.85, "magnetic_order": "none"}, "run_times": {"this_property": ["HSE06 single point with band energies, 2 runs (8 atoms): 11 s (18 k-points, bands at 1 k-point) and 34 s (72 k-points, bands at 7 k-points) on 16 vCPUs (AMD EPYC).", "HSE06+SOC single point with band energies (8 atoms, 18 k-points, bands at 1 k-point): 2.3 min on 16 vCPUs (AMD EPYC).", "Together these used 49 vCPU-minutes."]}}